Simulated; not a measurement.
{"formula": "La3In5S12", "space_group": "Ia-3d", "property": "phonon spectrum", "method": {"name": "harmonic phonons by finite displacements in r²SCAN+rVV10", "program": "The DFT code for the forces and phonopy 4.13 for the interpolation, with our own scripts for the force constants and sums", "known_error": "In our tests of r²SCAN on insulators without moments, the highest optical frequency at Γ, without any longitudinal shift, was typically 1.3% from the measured one (91 crystals) and the entropy at 298 K 1.2% (62), with nine in ten within about 6 and 4%, but one soft polar mode was 30% too low."}, "notes": ["The force constants are from frozen waves at 2 distinct wavevectors, on a superlattice that is at least 15 Å across.", "The LO–TO splitting is from Born charges and ε∞ found by perturbation theory with r²SCAN.", "The sums over the modes are given whether or not the crystal survives to each temperature, and leave out anharmonicity and thermal expansion.", "An instability between the calculated wavevectors could be missed, as could a weak one to a uniform strain.", "The Debye temperature is that of a Debye spectrum with the same mean frequency, and can lie far from the usual one, which rests on the sound waves.", "The dispersion's lines are in the reciprocal axes of the conventional cell, and run from Γ up to the wave that doubles the primitive cell. A point with * is interpolated, which is least sure for the lowest branches, and can make a real mode imaginary. At ζ = 0 the longitudinal modes have their shift for that direction. Only the lowest and the highest modes are listed, and … stands for the rest.", "The remaining notes are on the crystal's structure and ground state.", "The gap in r²SCAN+rVV10 is typically 20 to 30% too narrow, by our tests."], "caution": "The crystal's structure or ground state is in some doubt; see the notes after the results.", "structure": {"cell": {"a": 15.866}, "sites": [["La", "24c", 0.125, 0, 0.25], ["In", "16a", 0, 0, 0], ["In", "24d", 0.375, 0, 0.25], ["S", "96h", 0.0252, 0.0621, 0.6501]], "relaxed_in": "r²SCAN+rVV10", "starting_structure": "a calculated one from the Alexandria database"}, "values": {"has_imaginary_modes": false, "highest_frequency_cm-1": 374, "optical_frequencies_at_gamma_cm-1": [47, 47, 47, 48, 48, 48, 48, 48, 48, 59, 59, 59, 59, 60, 60, 60, 60, 60, 62, 62, 62, 62, 62, 66, 66, 66, 67, 68, 68, 68, 70, 70, 70, 71, 71, 72, 72, 72, 77, 77, 77, 81, 81, 81, 82, 82, 82, 83, 83, 83, 85, 85, 85, 91, 103, 103, 103, 110, 110, 110, 111, 111, 111, 112, 114, 114, 114, 114, 114, 120, 120, 120, 121, 121, 121, 123, 123, 124, 124, 124, 128, 128, 128, 130, 130, 130, 131, 139, 139, 139, 147, 147, 147, 156, 156, 156, 157, 157, 157, 158, 158, 158, 158, 158, 158, 163, 163, 163, 164, 164, 164, 164, 167, 167, 172, 172, 172, 179, 179, 179, 181, 181, 182, 182, 182, 182, 182, 182, 188, 190, 190, 190, 195, 195, 195, 199, 199, 199, 201, 201, 201, 202, 207, 207, 207, 209, 209, 209, 215, 215, 217, 217, 217, 220, 220, 220, 225, 225, 225, 230, 230, 230, 233, 237, 237, 240, 240, 246, 246, 246, 248, 248, 248, 250, 250, 253, 253, 253, 258, 258, 258, 260, 261, 261, 261, 265, 265, 265, 286, 297, 297, 297, 304, 304, 304, 307, 307, 307, 310, 310, 310, 313, 313, 313, 322, 322, 322, 329, 329, 329, 329, 332, 332, 332, 332, 332, 332, 334, 334, 344, 344, 351, 351, 351, 354, 354, 354, 357, 359, 359, 359, 363, 371, 371, 371, 371, 374], "frequencies_at_zone_boundary_cm-1": {"H": [40, 40, 40, 40, 43, 43, 43, 43, 43, 43, 54, 54, 60, 60, 60, 60, 60, 60, 64, 64, 64, 64, 68, 68, 68, 68, 68, 68, 68, 68, 68, 68, 71, 71, 71, 71, 71, 71, 76, 76, 77, 77, 78, 78, 78, 78, 78, 78, 87, 87, 87, 87, 87, 87, 90, 90, 90, 90, 90, 90, 91, 91, 91, 91, 104, 104, 104, 104, 104, 104, 114, 114, 119, 119, 119, 119, 119, 119, 132, 132, 135, 135, 135, 135, 138, 138, 138, 138, 138, 138, 141, 141, 141, 141, 141, 141, 156, 156, 158, 158, 158, 158, 158, 158, 162, 162, 162, 162, 164, 164, 164, 164, 164, 164, 177, 177, 177, 177, 177, 177, 177, 177, 182, 182, 182, 182, 182, 182, 184, 184, 184, 184, 192, 192, 192, 192, 192, 192, 197, 197, 197, 197, 197, 197, 202, 202, 202, 202, 202, 202, 204, 204, 204, 204, 226, 226, 227, 227, 227, 227, 227, 227, 233, 233, 233, 233, 233, 233, 245, 245, 245, 245, 245, 245, 251, 251, 251, 251, 258, 258, 258, 258, 258, 258, 265, 265, 265, 265, 265, 265, 265, 265, 296, 296, 296, 296, 307, 307, 307, 307, 313, 313, 313, 313, 313, 313, 318, 318, 318, 318, 318, 318, 334, 334, 334, 334, 334, 334, 344, 344, 344, 344, 344, 344, 346, 346, 357, 357, 357, 357, 357, 357, 359, 359, 368, 368, 368, 368, 368, 368]}, "dispersion_cm-1": {"(ζ, 0, 0)": {"ζ = 0": [0, 0, 0, 47, 47, 47, 48, 48, 48, 48, 48, 48, 59, 59, 59, 59, 60, 60, 60, 60, 60, 62, 62, 62, 62, 62, 66, 66, 66, 67, 68, 68, 68, 70, 70, "…", 359, 359, 359, 363, 371, 371, 371, 371, 374], "ζ = 1/2*": [25, 25, 43, 43, 45, 45, 47, 48, 48, 49, 51, 51, 51, 54, 57, 57, 59, 61, 62, 62, 63, 64, 64, "…", 367, 370, 370, 370, 370, 371], "ζ = 1": [40, 40, 40, 40, 43, 43, 43, 43, 43, 43, 54, 54, 60, 60, 60, 60, 60, 60, 64, 64, 64, 64, 68, 68, 68, 68, 68, 68, 68, 68, 68, 68, 71, 71, 71, 71, 71, 71, 76, 76, 77, 77, 78, 78, 78, 78, 78, 78, 87, 87, 87, 87, 87, 87, 90, 90, 90, 90, 90, 90, 91, 91, 91, 91, 104, 104, 104, 104, 104, 104, "…", 344, 344, 344, 344, 344, 344, 346, 346, 357, 357, 357, 357, 357, 357, 359, 359, 368, 368, 368, 368, 368, 368]}, "(ζ, ζ, 0)": {"ζ = 0": [0, 0, 0, 47, 47, 47, 48, 48, 48, 48, 48, 48, 59, 59, 59, 59, 60, 60, 60, 60, 60, 62, 62, 62, 62, 62, 66, 66, 66, 67, 68, 68, 68, 70, 70, "…", 359, 359, 359, 363, 371, 371, 371, 371, 374], "ζ = 1/4*": [17, 18, 34, 44, 44, 46, 48, 48, 48, 49, 50, 50, 51, 54, 58, "…", 370, 370, 371, 371, 373], "ζ = 1/2*": [31, 31, 35, 35, 44, 44, 50, 50, 50, 50, 51, 51, 54, 54, 58, 58, 60, 60, 62, 62, 63, 63, 66, 66, 67, 67, 67, 67, 68, 68, 68, 68, "…", 359, 359, 359, 359, 369, 369, 369, 369, 371, 371]}, "(ζ, ζ, ζ)": {"ζ = 0": [0, 0, 0, 47, 47, 47, 48, 48, 48, 48, 48, 48, 59, 59, 59, 59, 60, 60, 60, 60, 60, 62, 62, 62, 62, 62, 66, 66, 66, 67, 68, 68, 68, 70, 70, "…", 359, 359, 359, 363, 371, 371, 371, 371, 374], "ζ = 1/2*": [38, 38, 38, 38, 40, 40, 40, 40, 52, 52, 52, 52, 55, 55, 55, 55, 63, 63, 63, 63, 65, 65, 65, 65, 67, 67, 67, 67, 70, 70, 70, 70, 71, 71, 71, 71, 74, 74, 74, 74, 78, 78, 78, 78, 80, 80, 80, 80, 85, 85, 85, 85, 86, 86, 86, 86, 86, 86, 86, 86, "…", 344, 344, 344, 344, 351, 351, 351, 351, 356, 356, 356, 356, 365, 365, 365, 365, 370, 370, 370, 370], "ζ = 1": [40, 40, 40, 40, 43, 43, 43, 43, 43, 43, 54, 54, 60, 60, 60, 60, 60, 60, 64, 64, 64, 64, 68, 68, 68, 68, 68, 68, 68, 68, 68, 68, 71, 71, 71, 71, 71, 71, 76, 76, 77, 77, 78, 78, 78, 78, 78, 78, 87, 87, 87, 87, 87, 87, 90, 90, 90, 90, 90, 90, 91, 91, 91, 91, 104, 104, 104, 104, 104, 104, "…", 344, 344, 344, 344, 344, 344, 346, 346, 357, 357, 357, 357, 357, 357, 359, 359, 368, 368, 368, 368, 368, 368]}}, "density_of_states": {"bin_width_cm-1": 20, "percent_of_modes": [0, 1, 6, 12, 7, 5, 7, 6, 8, 9, 4, 5, 7, 3, 1, 6, 4, 6, 3]}, "mean_frequency_cm-1": 185, "mean_frequency_by_element_cm-1": {"La": 98, "In": 125, "S": 231}, "debye_temperature_of_the_mean_frequency_K": 355, "widest_gap_cm-1": 10, "branch_groups": [{"branches": 192, "range_cm-1": [0, 286], "kinetic_energy_percent": {"S": 53, "In": 28, "La": 19}}, {"branches": 48, "range_cm-1": [296, 374], "kinetic_energy_percent": {"S": 89, "In": 11}}], "zero_point_energy_meV_per_atom": 34.4, "vibrational_free_energy_meV_per_atom": {"50 K": 34, "100 K": 30, "200 K": 11, "298 K": -18, "600 K": -150, "1000 K": -384}, "vibrational_entropy_J_per_K_mol_atoms": {"50 K": 4.0, "100 K": 11.5, "200 K": 24.1, "298 K": 33.0, "600 K": 49.6, "1000 K": 62.2}, "isochoric_heat_capacity_J_per_K_mol_atoms": {"50 K": 7.2, "100 K": 14.7, "200 K": 21.1, "298 K": 23.0, "600 K": 24.4, "1000 K": 24.8}, "isochoric_specific_heat_at_298_K_J_per_g_K": 0.335, "mean_on_site_force_constant_N_per_m": {"La": 96, "In": 151, "S": 114}, "rms_displacement_along_one_axis_at_298_K_Å": {"La": 0.099, "In": 0.103, "S": 0.101}, "rms_displacement_along_one_axis_at_0_K_Å": {"La": 0.039, "In": 0.041, "S": 0.053}}, "ground_state": {"method": "r²SCAN+rVV10", "program": "dft", "energy_above_hull_meV_per_atom": 6, "magnetic_order": "none"}, "notes_on_the_results": {"notes": ["The optical frequencies at Γ are without the shift of the longitudinal modes, which takes none above the highest.", "The zone's boundary is listed only where a wave doubles the cell. The softest mode there has 67% of its kinetic energy on In, 18% on S and 15% on La. In moves furthest.", "The remaining notes are on the crystal's structure and ground state.", "Learned potentials relaxed some other structures of this formula and put them higher, and DFT didn't calculate them, so one may still be lower."]}, "run_times": {"this_property": ["r²SCAN+rVV10 single point, 19 runs: from 20 s (80 atoms, 16 k-points) to 7.0 min (160 atoms, 2×2×2 k-mesh) on 16 vCPUs, summing to 43 min.", "r²SCAN DFPT permittivity and Born charges with their ground state (80 atoms, 2×2×2 k-mesh, further k-points of its own for the field's response): 48 s on 16 vCPUs (AMD EPYC).", "phonopy, phonon spectrum and thermal properties from given force constants (80 atoms): 8 s on 4 vCPUs (AMD EPYC).", "phonopy, phonon density of states from given force constants (80 atoms): 2 s on 4 vCPUs (AMD EPYC).", "phonopy, phonon dispersion from given force constants (80 atoms): 2 s on 4 vCPUs (AMD EPYC).", "Together these used 12 vCPU-hours."]}}